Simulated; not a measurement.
{"formula": "NdC6N9", "space_group": "Cmcm", "property": "band gap", "method": {"name": "HSE06, without phonons or spin–orbit coupling", "program": "our DFT code", "known_error": "In our tests on crystals other than halides to which it gave 4 to 6 eV, HSE06 missed 14 measured band gaps by 0.4 eV on average, nearly always too narrow, and 28 edges of absorption by as much, either way."}, "notes": ["Real 4f levels can lie within the gap, and absorb light below it.", "The remaining notes are on the crystal's structure and ground state.", "Nd is calculated as trivalent, with its 4f electrons held in the core, so their moment and levels are left out. Its PAW file is pslibrary's, regenerated with an added f projector that was set by agreement with VASP."], "values": {"band_gap_eV": 4.85, "gap_type": "direct", "valence_top_at": "Γ", "conduction_bottom_at": "Γ", "least_direct_gap_eV": 4.85}, "structure": {"cell": {"a": 7.855, "b": 11.582, "c": 10.272}, "sites": [["Nd", "4c", 0, 0.2138, 0.25], ["C", "8g", 0.1425, 0.9144, 0.25], ["C", "16h", 0.1435, 0.3554, 0.5499], ["N", "4c", 0, 0.9713, 0.25], ["N", "8f", 0, 0.3419, 0.011], ["N", "8g", 0.2255, 0.3686, 0.25], ["N", "16h", 0.2218, 0.1361, 0.0964]], "relaxed_in": "r²SCAN", "starting_structure": "a measured one from the Crystallography Open Database"}, "ground_state": {"method": "r²SCAN", "program": "our DFT code", "energy_above_hull_meV_per_atom": 279, "band_gap_eV": 3.99, "magnetic_order_without_4f_moments": "none"}, "run_times": {"this_property": ["Our DFT code, HSE06 single point with band energies (32 atoms, 16 k-points, bands at 3 k-points): 2.4 min on 16 vCPUs (AMD EPYC)."]}}